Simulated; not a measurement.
{"formula": "MgMn6Nb4O18", "space_group": "P3", "property": "band gap", "method": {"name": "HSE06, without phonons or spin–orbit coupling", "program": "dft", "known_error": "In our tests on 44 magnetic insulators of 3d metals, HSE06 missed the measured gap, mostly an edge of absorption, by 0.7 eV on average, and was usually too wide."}, "notes": ["The least direct gap is taken within one spin.", "HSE06's band edges were sought on its k-mesh, at points where the ground state's bands lie at or near their edges, and where its own levels pointed to a narrower gap. So a place that symmetry doesn't fix is usually taken from those bands, and is only rough.", "HSE06 can hold up moments and open a false gap in a compound that is really a metal, as many with one d electron or a mixed valence are.", "Coordinates of k are in the reciprocal axes of the conventional cell.", "The remaining notes are on the crystal's structure and ground state.", "r²SCAN+U can choose the wrong magnetic order, or give one to a crystal that really has none."], "caution": "The crystal's structure or ground state is in some doubt; see the notes after the results.", "values": {"band_gap_eV": 1.26, "gap_type": "between opposite spins", "valence_top_at": "K", "conduction_bottom_at": "near k = (0.67, −0.33, 0.22)", "least_direct_gap_eV": 1.35, "least_direct_gap_at": "near k = (0.67, −0.33, 0.06)", "sizes_of_the_largest_moments_within_atomic_spheres_μB": {"Mn": 4.22}}, "structure": {"cell": {"a": 5.22, "c": 14.438}, "sites": [["Mg", "1a", 0, 0, 0.0011], ["Mn", "1a", 0, 0, 0.2089], ["Mn", "1a", 0, 0, 0.6962], ["Mn", "1b", "1/3", "2/3", 0.1624], ["Mn", "1b", "1/3", "2/3", 0.3709], ["Mn", "1b", "1/3", "2/3", 0.6741], ["Mn", "1b", "1/3", "2/3", 0.8871], ["Nb", "1c", "2/3", "1/3", 0.0438], ["Nb", "1c", "2/3", "1/3", 0.338], ["Nb", "1c", "2/3", "1/3", 0.5506], ["Nb", "1c", "2/3", "1/3", 0.833], ["O", "3d", 0.0044, 0.6483, 0.7791], ["O", "3d", 0.0273, 0.3773, 0.2794], ["O", "3d", 0.3219, 0.2949, 0.1052], ["O", "3d", 0.3464, 0.0283, 0.6093], ["O", "3d", 0.3747, 0.0543, 0.9441], ["O", "3d", 0.422, 0.4076, 0.4318]], "relaxed_in": "r²SCAN+U (U = 1.7 eV on Mn)", "starting_structure": "a calculated one from the Materials Project"}, "ground_state": {"method": "r²SCAN+U", "program": "dft", "energy_above_hull_meV_per_atom": 71, "band_gap_eV": 0.47, "magnetic_order": "ferrimagnetic", "kind_of_order_is_decided_in_this_method": false}, "notes_on_the_results": {"notes": ["The valence top is in the majority spin, and the conduction bottom in the other.", "At their nearest, the two edges' k-points lie 0.10 Å⁻¹ apart.", "The remaining notes are on the crystal's structure and ground state.", "The magnetic order is undecided, since the lowest states are too close to rank with confidence."]}, "run_times": {"this_property": ["HSE06 single point with band energies (29 atoms, 32 k-points, bands at 3 k-points, spin-polarised): 2.3 min on 16 vCPUs (AMD EPYC)."]}}